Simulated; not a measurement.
{"formula": "Fe6CoPd12", "space_group": "R-3", "property": "orbital make-up of the electronic states", "method": {"name": "r²SCAN, with Löwdin's projections of the states", "program": "our DFT code", "known_error": "In our tests on 61 crystals, our DFT code and VASP agreed within 0.05 eV on a centre and 1 point on a share nine times in ten, but another choice of orbitals often changes a share by 10 to 60% of itself, and typically moves a centre by 0.1 eV, or by 0.3 for an early metal's d and 0.7 for a metal's p."}, "notes": ["Our DFT code projects the states on free atoms' orbitals, made orthogonal by Löwdin's method, and our own script averages over energy, so counts and shares are approximate.", "A shell's centre is the mean energy of the middle 80% of its filled states, over all its element's atoms, and its marks are the means around their 10% and 90% points. Its count includes its share of the bonds, so a formally empty shell has one too.", "Energies are from the Fermi level, and states are counted down to −12 eV. A shell may have gaps between its marks, so its centre is a mean and needn't be a level. Weight in a distant band can pull a mark far out, and the centre too.", "Densities of states are of both spins, and are converged to about 5%, except beside narrow peaks and in dips. Those at the Fermi level are averaged over about 0.1 eV, so beside a steep edge they take in its tail.", "The rest of the states lies in shells that aren't named, such as most elements' outer s, or in no orbital, as between the atoms. Most metals' empty p shells aren't projected on, so their neighbours' counts and shares take in part of that weight.", "The remaining notes are on the crystal's structure and ground state.", "r²SCAN puts the magnetic metals Cr, Fe and Co too low in energy beside many of their compounds, so one that has been made can seem unstable, most of all where that element is among its competing phases.", "r²SCAN can give a metal moments that are too large, or that the real one lacks, and can choose the wrong order."], "structure": {"cell": {"a": 11.828, "c": 6.626}, "sites": [["Fe", "18f", 0.0296, 0.2775, 0.3365], ["Co", "3a", 0, 0, 0], ["Pd", "18f", 0.0094, 0.1397, 0.6648], ["Pd", "18f", 0.0674, 0.5585, 0.6717]], "relaxed_in": "r²SCAN", "starting_structure": "a calculated one from the Alexandria database"}, "values": {"filled_shells": {"Fe 3d": {"electrons_per_atom": 6.5, "centre_eV": -3.5, "lower_mark_eV": -5.4, "upper_mark_eV": -0.9}, "Co 3d": {"electrons_per_atom": 7.6, "centre_eV": -2.74, "lower_mark_eV": -4.7, "upper_mark_eV": -0.7}, "Pd 4d": {"electrons_per_atom": 9.3, "centre_eV": -3.18, "lower_mark_eV": -5.2, "upper_mark_eV": -1.2}}, "states_at_the_fermi_level_per_eV_per_atom": 0.63, "mean_states_per_eV_per_atom_in_ranges_from_the_fermi_level": {"−1.5 to 0 eV": 0.96, "−0.3 to 0 eV": 0.69, "0 to 0.3 eV": 0.64, "0 to 1.5 eV": 0.86}, "shares_at_the_fermi_level_percent": {"Fe 3d": 45, "Pd 4d": 29, "Co 3d": 6, "the rest": 20}, "states_at_the_fermi_level_per_eV_per_atom_of_its_element": {"Fe 3d": 0.9, "Co 3d": 0.76, "Pd 4d": 0.29}}, "ground_state": {"method": "r²SCAN", "program": "our DFT code", "energy_above_hull_meV_per_atom": 62, "magnetic_order": "ferromagnetic"}, "notes_on_the_results": {"notes": ["Within 1.5 eV of the Fermi level the density of states, per eV and atom and averaged over about 0.1 eV, is highest (1.63) at the lower end of that range. Within 1.5 eV of the Fermi level it is lowest (0.59) at −0.35 eV."]}, "run_times": {"this_property": ["Our DFT code, r²SCAN single point with density of states (19 atoms, 7×7×7 k-mesh, 12×12×12 k-mesh for the density of states, spin-polarised): 8.4 min on 16 vCPUs (Intel Xeon)."]}}